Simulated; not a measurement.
{"material": "amorphous Al₇₃Nb₂₇ oxide", "nominal_atomic_percent": {"Al": 26.35, "Nb": 9.75, "O": 63.9}, "how_its_cells_were_made": "The learned potential PET-MAD-S 1.6 cooled 6 melts of about 100 atoms (starting temperature 3200 to 3800 K) at 70 to 85 K/ps, with its pressure corrected to DFT's, to 45% of their starting temperature, and then to 300 K in a few ps. VASP, in r²SCAN+rVV10 without spin, then relaxed each glass's atoms and volume at 0 K. Springs kept the hot anions from pairing. So fast a quench leaves more disorder than a real glass has, and the composition may really crystallise or unmix.", "cell": "Number 3 of 6. One cell's values scatter about the glass's.", "atoms_in_the_cell": {"Al": 27, "Nb": 9, "O": 63}, "structure": {"method": "A learned potential's quench, last relaxed in r²SCAN+rVV10 by our DFT code.", "cubic_cell_side_angstrom": 10.33, "positions_angstrom": {"Al": [[7.44, 8.68, 3.66], [9.82, 0.27, 9.08], [9.63, 5.71, 3.52], [7.96, 9.36, 0.74], [9.78, 0.5, 3.79], [3.92, 0.27, 5.4], [1.44, 5.1, 0.59], [6.11, 5.26, 6.8], [9.05, 2.83, 8.59], [4.35, 4.95, 1.0], [8.66, 10.25, 6.22], [4.37, 9.54, 2.43], [7.17, 6.65, 1.46], [0.27, 3.34, 2.97], [6.05, 8.43, 6.77], [6.62, 7.09, 9.2], [6.62, 4.37, 9.88], [5.68, 6.68, 4.45], [3.55, 7.44, 6.04], [9.12, 4.98, 0.45], [2.47, 5.72, 3.49], [1.02, 8.76, 7.3], [0.86, 1.46, 6.72], [0.65, 4.52, 7.89], [1.81, 8.71, 4.05], [8.69, 2.08, 1.09], [6.26, 0.98, 2.34]], "Nb": [[3.85, 1.74, 9.82], [7.32, 3.52, 4.5], [6.48, 1.47, 7.59], [3.54, 8.33, 9.68], [0.34, 8.24, 1.52], [8.85, 6.84, 6.47], [3.64, 4.88, 8.44], [3.46, 3.06, 5.89], [3.43, 2.49, 2.74]], "O": [[9.61, 8.76, 6.79], [3.69, 6.16, 9.97], [4.88, 1.4, 6.6], [9.27, 6.96, 4.64], [3.27, 4.07, 4.32], [3.19, 6.25, 7.35], [1.64, 2.34, 3.33], [2.16, 4.09, 6.73], [0.18, 4.06, 1.32], [9.68, 4.4, 9.14], [8.31, 10.06, 4.43], [3.46, 10.26, 9.5], [6.94, 7.96, 5.22], [0.88, 4.96, 3.7], [0.07, 2.88, 7.38], [6.85, 8.11, 0.34], [7.89, 3.58, 0.68], [9.43, 9.3, 10.15], [8.73, 5.94, 2.03], [8.65, 8.67, 2.21], [2.72, 2.37, 0.85], [5.82, 5.53, 8.55], [9.65, 1.77, 9.97], [9.56, 1.82, 2.62], [5.72, 1.21, 9.25], [6.07, 4.91, 4.63], [6.85, 2.37, 3.17], [10.09, 0.91, 5.5], [0.46, 6.59, 0.56], [3.75, 6.76, 4.32], [1.6, 9.13, 0.74], [1.9, 8.31, 5.79], [7.83, 5.22, 6.4], [4.8, 3.72, 9.97], [4.57, 0.92, 1.75], [6.49, 7.2, 2.98], [0.85, 0.14, 7.94], [8.64, 0.96, 7.86], [1.85, 4.64, 9.26], [2.75, 5.19, 1.79], [5.14, 8.17, 8.64], [7.27, 3.16, 8.48], [5.95, 5.54, 0.95], [7.84, 5.94, 9.96], [0.06, 6.08, 7.15], [7.5, 0.71, 1.11], [6.04, 9.73, 3.07], [4.83, 4.02, 6.89], [4.41, 9.05, 6.15], [2.02, 8.14, 8.58], [3.29, 9.66, 3.84], [6.9, 10.05, 6.84], [9.04, 4.03, 3.92], [7.44, 7.57, 7.7], [0.55, 9.6, 3.25], [3.22, 2.59, 8.34], [2.45, 1.3, 5.99], [4.06, 8.4, 1.18], [5.29, 6.73, 6.26], [7.33, 2.42, 5.93], [1.49, 7.32, 2.99], [4.69, 3.68, 2.23], [4.28, 1.71, 4.3]]}}, "density": {"method": "The volume that VASP's r²SCAN+rVV10 gave after the learned potential's quench.", "known_error": "It was 4% from the measured density (root mean square) in 45 oxide glasses and dense films.", "g_per_cm3": 3.88}, "thermal_conductivity": {"method": "Calculated by the harmonic theory of Allen and Feldman, in r²SCAN+rVV10 without spin, by our plane-wave PAW DFT code. That relaxed the cell's atoms again at its volume, to 0.003 eV/Å, and found its force constants by perturbation theory, at 500 eV and Γ. They were interpolated to 4×4×4 wavevectors, with the long-ranged forces of the Born charges. A mode's diffusivity sums its couplings to the others by the heat flux, and we gave that sum's delta function a Gaussian's standard deviation of 1.4 meV, which is four spacings of the lower half of the modes. The modes have Bose–Einstein statistics, and the structure is frozen at every temperature. Anharmonicity, the long free paths of sound waves, any electrons' heat and a film's interfaces are left out.", "known_error": "It usually reads low, and it failed its check on films. For about 55 bulk oxide glasses at room temperature, it gave a median 0.8 of the measured value, and 0.65 to 1.1 for eight in ten. About a quarter of those were measured as diffusivities, which we multiplied by our own heat capacities. For 19 oxide and nitride films the median was 0.8 too, but that range was 0.5 to 1.6, and it predicted the changes between one laboratory's films no better than assuming none. In–Zn and In–Ga–Zn oxides read 0.45 to 0.75, and no oxide of Hf or Zr could be checked. Other temperatures are nearly unchecked, and the cold values can be much lower still, as Si₃N₄'s was at 100 K.", "at_300_k_w_per_m_k": 1.27, "along_x_y_and_z_at_300_k_w_per_m_k": [1.3, 1.27, 1.22], "by_temperature_w_per_m_k": {"100 K": 0.502, "150 K": 0.778, "200 K": 0.991, "250 K": 1.15, "300 K": 1.27, "400 K": 1.42, "500 K": 1.5, "600 K": 1.56}}, "dielectric_response": {"method": "Perturbation theory in r²SCAN+rVV10 by our DFT code, on a shifted 2×2×2 mesh, with the ions' part from the harmonic modes at Γ. One soft mode can dominate that part in a cell.", "known_error": "These weren't themselves checked against measurements. In 356 oxide cells both constants were a median 2% above those of a method in VASP, whose static constant erred by about 25% against measured oxides. That one was 1.6 to 1.8 times too high for five of nine films with much La or Zr, and only 0.4 to 0.6 of the four highest measured constants, those of Nb₂O₅, SrTa₂O₆, LaLuO₃ and a bismuth borate.", "electronic_dielectric_constant": 3.54, "static_dielectric_constant": 13.9, "mean_born_charges_e": {"Al": 3.0, "Nb": 5.37, "O": -2.05}}, "run_times": ["r²SCAN+rVV10 relaxation, perturbation theory with a field and Allen–Feldman sums in our DFT code (99 atoms): 352 s on 16 vCPUs (AMD EPYC)."]}